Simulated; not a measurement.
{"formula": "ZnSc2S4", "space_group": "Fd-3m", "property": "point defect", "of": {"defect": "Zr on Sc's site"}, "method": {"name": "r²SCAN supercell at one k-point, searched from several starting structures in PBEsol, corrected for its size, and set against HSE06's band edges", "program": "VASP 6.6.1, with our DFT code for the band edges and the permittivity, and pydefect 0.10.1 for the correction", "known_error": "Twenty donors' levels were 0.15 eV from measured ones on average, but the seven deeper than 0.1 eV were 0.4 off and the worst 1.4; formation energies were 0.5 eV off for Schottky and Frenkel pairs, nearly all in halides, and a like calculation of neutral oxygen vacancies was 0.8 eV off."}, "notes": ["Charges from +1 to −1 were calculated, in a supercell of 56 atoms whose images lie 10.5 Å apart. There, at one mean-value k-point, away from Γ, VASP relaxed seven defect structures with PBEsol, and then, with r²SCAN, the best at each charge that the defect held. A relaxation stops, often at its first step in the second functional, once it is predicted to gain under 4 meV more in the first or 8 meV in the second, and that gain is counted. One that runs out of steps may have up to 50 meV left. The size correction (after Kumagai and Oba) uses a static permittivity of 15.4.", "Only the nearest neighbours are listed, so longer bonds may be left out."], "caution": "Some of these results are doubtful; see the notes after them.", "values": {"host_band_gap_eV": 1.57, "stable_charges": [1, 0], "transition_levels": [{"charges": "+1/0", "above_valence_band_eV": 1.55, "below_conduction_band_eV": 0.02, "kind": "shallow donor"}], "formation_energy_with_fermi_level_at_valence_band_top_eV": {"+1": -1.58, "0": -0.03}, "formation_energy_with_fermi_level_in_mid_gap_eV": -0.79, "growth_for_these_energies": {"favours_the_defect": "most", "chemical_potentials_from_elements_at_0_K_eV": {"Zr": -1.72, "Sc": -2.55}, "in_equilibrium_with": ["solid Sc₂S₃ from the Materials Project", "solid Zr₂S₃ (structure by analogy)"]}}, "structure": {"origin_choice": 2, "cell": {"a": 10.491}, "sites": [["Zn", "8a", 0.125, 0.125, 0.125], ["Sc", "16d", 0.5, 0.5, 0.5], ["S", "32e", 0.2545, 0.2545, 0.2545]], "relaxed_in": "r²SCAN", "starting_structure": "a calculated one from the Materials Project"}, "ground_state": {"method": "r²SCAN", "program": "our DFT code", "energy_above_hull_meV_per_atom": 3, "magnetic_order": "none"}, "notes_on_the_results": {"notes": ["Aligned by the mean electrostatic potential, HSE06's valence-band top lies 0.35 eV below r²SCAN's, and its conduction-band bottom 0.28 eV above r²SCAN's, whose gap is 0.94 eV with the supercell's settings. Unless it is said below, a deep level stays put while those edges move, so its depth changes by that edge's shift.", "The level (+1/0) is shallow: no deeper state of its electron was found by a search that began in PBEsol, and a hydrogen-like model with a calculated band mass of 0.32 free-electron masses binds it by roughly 0.018 eV.", "At a charge of +1, it has 6 S at 2.57 Å, where Sc had 6 S at 2.58 Å.", "These energies put the crystal 3 meV per atom above its competing phases of other formulas, which is within the functional's error, so it is taken as level with them, which narrows the chemical potentials' range or fixes them.", "Where Zr has a partly filled d or f shell, its levels are less sure, since r²SCAN misplaces such a shell. At a charge of −1 the extra electrons spread widely from each of the search's usual starting structures that settled in PBEsol, whose conduction band lies too low. So two distorted starting structures were relaxed again at a k-point where that band lies 0.83 eV higher. None gave a settled structure with those electrons localised in the gap. A DX centre isn't ruled out.", "When neutral it costs about nothing, so it mixes freely with the host.", "The remaining notes are on the crystal's structure and ground state.", "Learned potentials relaxed some other structures of this formula and put them higher, and DFT didn't calculate them, so one may still be lower.", "At its size, the gap in r²SCAN is typically 20 to 40% too narrow, by our tests, and can be under half the real one."]}, "run_times": {"this_property": ["Our DFT code, r²SCAN single point (14 atoms, 3×3×3 k-mesh): 7 s on 4 vCPUs (AMD EPYC).", "Our DFT code, HSE06 single point (14 atoms, 4×4×4 k-mesh): 33 s on 16 vCPUs (AMD EPYC).", "Our DFT code, r²SCAN single point with band energies (14 atoms, 4×4×4 k-mesh, bands at 4 k-points): 10 s on 4 vCPUs (AMD EPYC).", "Our DFT code, r²SCAN DFPT Γ-point phonons, permittivity and Born charges with their ground state (14 atoms, 5×5×5 k-mesh, further k-points of its own for the field's response): 49 s on 16 vCPUs (AMD EPYC).", "pydefect, finite-size charge corrections, 6 runs: 2 to 4 s each on 4 vCPUs (Intel Xeon), summing to 16 s.", "Its runs, timed or not, include those on the perfect crystal, and any on an element, but not those behind its hull of competing phases."]}}